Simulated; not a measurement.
{"formula": "Ba4FeTi2O10", "space_group": "Cmce", "property": "a calculation that gave no result", "of": {"calculation": "magnetocrystalline anisotropy", "settings": {"functional": "r2SCAN", "self-consistent": false}}, "method": {"name": "magnetocrystalline anisotropy, for the crystal as relaxed in r²SCAN+U (U = 2.5 eV on Fe and 1.4 eV on Ti)", "program": "dft"}, "notes": ["The remaining notes are on the crystal's structure and ground state.", "In our tests on oxides, the gap in r²SCAN with a U missed measured ones by 0.5 eV on average, and was about as often too wide as too narrow.", "r²SCAN+U can choose the wrong magnetic order, or give one to a crystal that really has none."], "caution": "The crystal's structure or ground state is in some doubt; see the notes after the results.", "structure": {"cell": {"a": 5.778, "b": 13.341, "c": 12.882}, "sites": [["Ba", "8f", 0, 0.034, 0.362], ["Ba", "8f", 0, 0.2379, 0.1013], ["Fe", "4a", 0, 0, 0], ["Ti", "8f", 0, 0.1318, 0.8476], ["O", "8e", 0.25, 0.3815, 0.25], ["O", "8f", 0, 0.036, 0.1402], ["O", "8f", 0, 0.2336, 0.3577], ["O", "16g", 0.221, 0.1026, 0.9651]], "relaxed_in": "r²SCAN+U (U = 2.5 eV on Fe and 1.4 eV on Ti)", "starting_structure": "a guess, made by putting other elements into another crystal's structure, and relaxing or resizing it with learned potentials"}, "ground_state": {"method": "r²SCAN+U", "program": "dft", "energy_above_hull_meV_per_atom": 8, "magnetic_order": "ferromagnetic", "kind_of_order_is_decided_in_this_method": false}, "notes_on_the_results": {"notes": ["The anisotropy is not settled, since the spins' response to spin–orbit coupling comes out unstable in second variation. Self-consistent runs, which don't need that response, weren't made. An unstable response may be the method's fault, or the calculated collinear order may be no minimum.", "The remaining notes are on the crystal's structure and ground state.", "The magnetic order is undecided, since the lowest states are too close to rank with confidence.", "The gap depends on the order: in r²SCAN+U and on the same k-points, another state, with opposed spins and no net moment, has a gap that is 0.11 eV wider."]}, "run_times": {"this_calculation": ["r²SCAN single point with force-theorem magnetic anisotropy, stopped by an error, 3 runs (34 atoms, 24 k-points, spin-polarised): 78 s to 2.9 min each on 16 vCPUs (AMD EPYC), summing to 6.0 min.", "r²SCAN single point (34 atoms, 24 k-points, spin-polarised): 43 s on 16 vCPUs (AMD EPYC).", "pymatgen, Ewald sums of magnetic dipoles: 1 s on 4 vCPUs (AMD EPYC).", "Together these used 1.8 vCPU-hours."]}}